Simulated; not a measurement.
{"formula": "AuSbSe", "space_group": "Pm", "property": "optical response and colour of a metal", "method": {"name": "r²SCAN", "program": "dft", "known_error": "In our tests on 21 metals, its reflectance near 633 nm missed the measured one by 4 percentage points in the median, but by 19 to 28 in copper, TiN and AuAl₂, and in an earlier test by 38 in VN."}, "notes": ["The spectrum is that of independent particles, without local fields or spin–orbit coupling. The free electrons' damping isn't calculated, but taken as 0.1 eV. The transitions between bands are smeared by 0.1 eV, and their lifetimes, which would smooth peaks and dips, are left out.", "A reflectance is a flat surface's at normal incidence, and the colour is that of its mirror reflection in daylight. They and ε are means over polarisations. The film is free-standing and has that mean ε, and the sunlight is AM1.5G. The sphere is far smaller than the wavelength, and a value for a range is a mean over photon energy.", "r²SCAN puts the filled d bands of Au too high, so any transitions from them begin too low, in a true metal by some tenths of an eV.", "The lowest plasmon is taken as the first energy at which ε₁ rises through zero with an ε₂ under 2, or under 5 if that zero is sharp. The strongest peak of energy loss can lie far higher. Over 8 eV ε₁ often grazes zero, so the plasmon can be many eV wide, and another zero could have counted. Its energy hasn't been tested against measurement."], "caution": "The crystal's structure or ground state is in some doubt; see the notes after the results.", "structure": {"cell": {"a": 4.29, "b": 5.616, "c": 6.338, "beta": 109.63}, "sites": [["Au", "1a", 0, 0, 0], ["Au", "1b", 0.3374, 0.5, 0.6608], ["Sb", "1a", 0.3027, 0, 0.6973], ["Sb", "1b", 0.6336, 0.5, 0.3559], ["Se", "1a", 0.7343, 0, 0.3118], ["Se", "1b", 0.083, 0.5, 0.983]], "relaxed_in": "r²SCAN", "starting_structure": "a calculated one from the Alexandria database"}, "values": {"unscreened_plasma_energy_of_free_electrons_eV": 5.1, "least_unscreened_plasma_energy_over_polarisations_eV": 2.14, "polarisation_of_plasmon_and_onset": "in the direction in which the crystal conducts best", "lowest_plasmon_eV": 15.54, "interband_onset_eV": null, "reflectance_percent": {"450 nm": 59, "550 nm": 60, "633 nm": 62, "650 nm": 63}, "permittivity_at_633_nm": {"ε1": -2.2, "ε2": 20}, "interband_ε2": {"0.5 eV": 44, "0.75 eV": 40, "1 eV": 34, "1.25 eV": 31, "1.5 eV": 25, "2 eV": 19, "3 eV": 15, "5 eV": 6.3}, "plasmonic_quality_−ε1/ε2_at_633_nm": 0.11, "colour_CIELAB": {"L*": 82, "a*": 1, "b*": 1, "C*": 2}, "sunlight_absorbed_by_an_opaque_piece_percent": 37, "daylight_through_a_10_nm_film_percent": 23, "width_of_hyperbolic_range_eV": 0.11, "absorption_of_a_small_sphere_in_water_um2_per_um3": {"400 to 700 nm": 12, "700 to 1350 nm": 3.3}, "mean_interband_ε2_from_800_to_2500_nm": 35}, "ground_state": {"method": "r²SCAN", "program": "dft", "energy_above_hull_meV_per_atom": 86, "magnetic_order": "none"}, "notes_on_the_results": {"notes": ["The free electrons' plasma energy is 5.10 eV (7.6 along b, 3.9 at 52° from a and 2.1 at 32° from c). The plasmon is given for light polarised in the direction in which the crystal conducts best. With the transitions between bands, the lowest plasmon lies at 15.54 eV, where that polarisation's ε₁ rises through zero and ε₂, with the free electrons' part, is 0.91.", "Up to 8 eV, the mean ε₂ of the transitions between bands has a local peak of 46 at 0.6 eV. For light polarised in the direction in which the crystal conducts best, the ε₂ of the transitions between bands is already over 1 at 0.3 eV, the lowest energy that is looked at, so no onset is given. A clear window, in which it stays under 1 just above the plasmon, is looked for only where the plasmon lies under 5 eV.", "At 633 nm, by axis, ε is −22 + 12i along b, 6.6 + 25i at 32° from c and 8.5 + 23i at 52° from a. Depending on the polarisation, the reflectance runs from 51 to 82%, a contrast of 31 points.", "The absorption of a small sphere of it in water has no strong, clear peak between 0.5 and 5 eV, but rises to 89 μm² per μm³ by 5 eV. The sphere's plasmon needs ε₁ near −3.5 and a small ε₂.", "From 0.78 eV to 0.89 eV the crystal is hyperbolic: ε₁ is negative for one polarisation and positive for another, and in both larger in size than ε₂. The loss matters least at 0.85 eV, where ε is −69 + 63i along b and 19 + 17i at 30° from c. Its lower end is set by the positive ε₁, and just beyond it ε is 18 + 18i at 27° from c. Its upper end is set by the negative ε₁, and just beyond it ε is −60 + 60i along b.", "The remaining notes are on the crystal's structure and ground state.", "The crystal lies 86 meV per atom above another structure of this formula, one built by analogy with a form of AuSbTe, in space group C2/c."]}, "run_times": {"this_property": ["r²SCAN single point with independent-particle optics (6 atoms, 440 k-points, 220-point k-mesh for the optics, 93 bands, k·p interpolation between the k-points): 2.9 min on 4 vCPUs (Intel Xeon)."]}}